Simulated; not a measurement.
{"formula": "Rb2SmYSe4", "space_group": "P2/m", "property": "band gap", "method": {"name": "HSE06, without phonons or spin–orbit coupling", "program": "our DFT code", "known_error": "In our tests on six semiconductors with 4f electrons in the core, HSE06's gap was narrower than the measured one, mostly an edge of absorption, by 0.35 eV on average and by up to 0.6."}, "notes": ["Real 4f levels can lie within the gap, and absorb light below it.", "Coordinates of k are in the reciprocal axes of the conventional cell.", "The remaining notes are on the crystal's structure and ground state.", "Sm is calculated as trivalent, with its 4f electrons held in the core, so their moment and levels are left out. Its PAW file is pslibrary's, regenerated with an added f projector that was set by agreement with VASP.", "Sm's empty 4f level may really lie below the conduction band, and narrow the gap."], "values": {"band_gap_eV": 2.7, "gap_type": "direct", "valence_top_at": "Γ", "conduction_bottom_at": "Γ", "least_direct_gap_eV": 2.7}, "structure": {"cell": {"a": 7.342, "b": 4.239, "c": 8.272, "beta": 107.2}, "sites": [["Rb", "1a", 0, 0, 0], ["Rb", "1e", 0.5, 0.5, 0], ["Sm", "1f", 0, 0.5, 0.5], ["Y", "1g", 0.5, 0, 0.5], ["Se", "2m", 0.2375, 0, 0.7004], ["Se", "2n", 0.2711, 0.5, 0.3014]], "relaxed_in": "r²SCAN+rVV10", "starting_structure": "a calculated one from the Alexandria database"}, "ground_state": {"method": "r²SCAN+rVV10", "program": "our DFT code", "energy_above_hull_meV_per_atom": 2, "band_gap_eV": 2.22, "magnetic_order_without_4f_moments": "none"}, "notes_on_the_results": {"notes": ["The conduction bands are as low at the zone-boundary point k = (0.5, 0.5, −0.5), to within 0.01 eV."]}, "run_times": {"this_property": ["Our DFT code, HSE06 single point with band energies (8 atoms, 48 k-points, bands at 3 k-points): 45 s on 16 vCPUs (AMD EPYC)."]}}